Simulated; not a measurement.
{"material": "amorphous Si₁O₀.₈N₀.₈ on InGaP₂", "family": "amorphous insulators on silicon, germanium and other cubic channels", "design": {"channel": "InGaP2", "host": "Si", "guest": null, "share": 0.1, "nitrogen": 0.5}, "what": "one periodic stack of amorphous Si₁O₀.₈N₀.₈ and InGaP₂(001), with two interfaces", "formula": "Ga24In24N54O55P40Si62", "method": "A stack is periodic, with two abrupt interfaces on InGaP₂(001), and has no native oxide, interlayer, hydrogen or fixed charge. Both of the channel's faces end in Ga and In. The insulator has just enough extra anions to take the electrons of the faces' cut bonds. The channel is an unstrained, ordered cell of eight atoms, and not a random alloy. The insulator was melted and quenched between the faces by the learned potential PET-MAD, with every mass set to 25 u, under restraints that keep the channel whole, its back bonds free of anions, the anions apart and the film unpolarised. Then r²SCAN relaxed it for up to about eight steps at one k-point, with the channel's inner planes held, and lined up the two sides by the potentials at their atoms. The insulator's edges are medians over 5 cells of the glass alone, which PET-MAD quenched and r²SCAN relaxed. They are from PBE0 with 1/ε∞ of exact exchange, in one snapshot of PET-MAD's zero-point and 300 K vibrations. The channel's edges are HSE06's at r²SCAN's lattice, with the valence edge raised as spin–orbit coupling raises r²SCAN's. The code is our DFT code, but for the channel's lattice and spin–orbit shift and the glass's ε∞, which are VASP's.", "check_against_measurements": {"summary": "This method failed its check, against internal photoemission from one group on 12 channels and photoemission from seven groups on silicon. Between channels, a change in the insulator's conduction edge over the channel's valence edge was 0.68 eV off (root mean square), where 0.5 was allowed and predicting no change gives 0.70. A change of insulator was 0.69 eV off for electrons, against 0.64, and 0.87 for holes, against 0.92. Without silica, both were about twice as far off as predicting no change. Against internal photoemission, the conduction edges of insulators other than silica lay 0.5 eV too low on silicon, on average, and 0.5 eV too high on germanium. Barriers for holes were 0.7 eV too high on average, and Al₂O₃'s and HfO₂'s on silicon 0.9 to 2.3 eV too high. Nine of the alloy channels weren't compared, SiGe among them. The channel's gap, which the barrier for electrons subtracts, is unchecked, as are the density, the permittivity and the bonds.", "properties": {}}, "caveats": ["The potential feels no long-range field, and it sets where the ions near the interface end up, and so the interface's dipole. Melting eight pairs again in r²SCAN moved their mean barriers by up to 0.7 eV, and the standard errors leave that out.", "A stack has a gap if r²SCAN gives it over 0.3 eV at its one k-point. The others are averaged in, and the mean is unsound if they are the majority.", "By our own rule, a cell is partly crystallised if its cations' strongest Bragg peak is over half a perfect crystal's. Glassy ones have 0.15 to 0.4 of it, and some lie between.", "The hybrid's gaps of these glasses can miss those of real films by about 2 eV either way. Silica's is 9.9 eV against a measured 8.9 (Afanas'ev and Stesmans, 2000)."], "this_stack": {"electron_barrier_ev": 2.856, "hole_barrier_ev": 1.83, "r2scan_gap_at_one_k_point_ev": 0.803}, "mean_of_all_stacks": {"electron_barrier_ev": 2.979, "hole_barrier_ev": 1.707, "percent_with_a_gap": 60.0}, "partly_crystallised": false, "strongest_bragg_peak_of_the_cations": 0.18, "mean_atom_of_the_channel_faces": {"bonds_to_insulator_anions": 2.0, "bonds_to_insulator_cations": 0.188, "bonds_along_the_face": 0.0, "share_with_under_four_bonds": 0.188}, "largest_force_left_ev_angstrom": 0.126, "quench_ps": 13.8, "structure_from_learned_potential": {"lattice_angstrom": [[11.355, 0.0, 0.0], [0.0, 11.355, 0.0], [0.0, 0.0, 32.667]], "sites_fractional": [["Ga", 0.9929, 0.9627, 0.4244], ["In", 0.2783, 0.2739, 0.4341], ["Ga", 0.9789, 0.5035, 0.4368], ["In", 0.2682, 0.7584, 0.4342], ["Ga", 0.4738, 0.9912, 0.4298], ["In", 0.731, 0.1818, 0.4323], ["Ga", 0.5234, 0.5144, 0.4389], ["In", 0.7343, 0.757, 0.4293], ["P", 0.1131, 0.379, 0.397], ["P", 0.3857, 0.1335, 0.388], ["P", 0.1243, 0.8548, 0.3863], ["P", 0.3912, 0.6173, 0.3927], ["P", 0.619, 0.3588, 0.3976], ["P", 0.8904, 0.1092, 0.3851], ["P", 0.5948, 0.8723, 0.387], ["P", 0.8782, 0.6246, 0.3908], ["Ga", 0.999, 0.2505, 0.3479], ["In", 0.2491, 0.9997, 0.3466], ["Ga", 0.9961, 0.7423, 0.3461], ["In", 0.2472, 0.4998, 0.349], ["Ga", 0.5048, 0.2541, 0.3468], ["In", 0.7421, 0.9924, 0.3454], ["Ga", 0.4931, 0.7419, 0.3456], ["In", 0.7458, 0.49, 0.3495], ["P", 0.1144, 0.125, 0.3041], ["P", 0.3856, 0.375, 0.3041], ["P", 0.1144, 0.625, 0.3041], ["P", 0.3856, 0.875, 0.3041], ["P", 0.6144, 0.125, 0.3041], ["P", 0.8856, 0.375, 0.3041], ["P", 0.6144, 0.625, 0.3041], ["P", 0.8856, 0.875, 0.3041], ["Ga", 0.0, 0.0, 0.2607], ["In", 0.25, 0.25, 0.2607], ["Ga", 0.0, 0.5, 0.2607], ["In", 0.25, 0.75, 0.2607], ["Ga", 0.5, 0.0, 0.2607], ["In", 0.75, 0.25, 0.2607], ["Ga", 0.5, 0.5, 0.2607], ["In", 0.75, 0.75, 0.2607], ["P", 0.1144, 0.375, 0.2172], ["P", 0.3856, 0.125, 0.2172], ["P", 0.1144, 0.875, 0.2172], ["P", 0.3856, 0.625, 0.2172], ["P", 0.6144, 0.375, 0.2172], ["P", 0.8856, 0.125, 0.2172], ["P", 0.6144, 0.875, 0.2172], ["P", 0.8856, 0.625, 0.2172], ["Ga", 0.0, 0.25, 0.1738], ["In", 0.25, 0.0, 0.1738], ["Ga", 0.0, 0.75, 0.1738], ["In", 0.25, 0.5, 0.1738], ["Ga", 0.5, 0.25, 0.1738], ["In", 0.75, 0.0, 0.1738], ["Ga", 0.5, 0.75, 0.1738], ["In", 0.75, 0.5, 0.1738], ["P", 0.1144, 0.125, 0.1303], ["P", 0.3856, 0.375, 0.1303], ["P", 0.1144, 0.625, 0.1303], ["P", 0.3856, 0.875, 0.1303], ["P", 0.6144, 0.125, 0.1303], ["P", 0.8856, 0.375, 0.1303], ["P", 0.6144, 0.625, 0.1303], ["P", 0.8856, 0.875, 0.1303], ["Ga", 0.0045, 0.9999, 0.0897], ["In", 0.25, 0.2548, 0.0842], ["Ga", 0.0017, 0.4981, 0.0882], ["In", 0.2431, 0.7559, 0.0867], ["Ga", 0.4982, 0.0071, 0.0859], ["In", 0.7472, 0.2514, 0.0838], ["Ga", 0.5017, 0.4971, 0.0842], ["In", 0.7418, 0.757, 0.0877], ["P", 0.1246, 0.3937, 0.0413], ["P", 0.3866, 0.1271, 0.0357], ["P", 0.1103, 0.8856, 0.0434], ["P", 0.3846, 0.6323, 0.0425], ["P", 0.6164, 0.3752, 0.0333], ["P", 0.8914, 0.1142, 0.0458], ["P", 0.6188, 0.8918, 0.0415], ["P", 0.8783, 0.6238, 0.0509], ["Ga", 0.0047, 0.2525, 0.011], ["In", 0.254, 0.9876, 0.9939], ["Ga", 0.9736, 0.7571, 0.0071], ["In", 0.23, 0.568, 0.9908], ["Ga", 0.5147, 0.2282, 0.9883], ["In", 0.7782, 0.9837, 0.9937], ["Ga", 0.47, 0.7908, 0.0074], ["In", 0.771, 0.5126, 0.9965], ["O", 0.5713, 0.5657, 0.6609], ["N", 0.3484, 0.5165, 0.7841], ["N", 0.0447, 0.705, 0.7104], ["Si", 0.9139, 0.2909, 0.4891], ["Si", 0.5854, 0.033, 0.8032], ["N", 0.3935, 0.7672, 0.5357], ["O", 0.1685, 0.1555, 0.5721], ["Si", 0.252, 0.0419, 0.5789], ["O", 0.7192, 0.8233, 0.8963], ["O", 0.1765, 0.2835, 0.6662], ["Si", 0.3302, 0.4591, 0.7361], ["Si", 0.2137, 0.9166, 0.8516], ["Si", 0.412, 0.8556, 0.9178], ["O", 0.8742, 0.1575, 0.7379], ["Si", 0.8918, 0.4887, 0.6121], ["Si", 0.4852, 0.4531, 0.6609], ["N", 0.387, 0.874, 0.9679], ["N", 0.9018, 0.8452, 0.6785], ["Si", 0.4217, 0.8876, 0.7936], ["N", 0.0264, 0.2415, 0.5177], ["O", 0.0014, 0.5399, 0.4917], ["Si", 0.8484, 0.2326, 0.6214], ["N", 0.1429, 0.0335, 0.8715], ["N", 0.0971, 0.8437, 0.8287], ["Si", 0.8705, 0.8562, 0.5001], ["O", 0.7171, 0.3835, 0.9392], ["N", 0.9876, 0.2602, 0.9543], ["N", 0.5309, 0.8971, 0.598], ["N", 0.1225, 0.3705, 0.5904], ["N", 0.7663, 0.1515, 0.9639], ["N", 0.5357, 0.3343, 0.635], ["N", 0.8059, 0.2193, 0.8919], ["O", 0.631, 0.415, 0.5653], ["O", 0.1569, 0.6552, 0.7892], ["Si", 0.4432, 0.0488, 0.7133], ["Si", 0.5468, 0.309, 0.7331], ["Si", 0.2896, 0.6484, 0.7709], ["Si", 0.2115, 0.2149, 0.7094], ["Si", 0.4178, 0.2367, 0.8134], ["N", 0.1933, 0.8486, 0.6874], ["N", 0.0899, 0.6841, 0.9755], ["Si", 0.0573, 0.7145, 0.9276], ["Si", 0.2092, 0.1385, 0.9017], ["N", 0.8767, 0.8736, 0.4495], ["Si", 0.4907, 0.7614, 0.5771], ["O", 0.4426, 0.3115, 0.5487], ["O", 0.1317, 0.6429, 0.8938], ["O", 0.2787, 0.2092, 0.809], ["Si", 0.547, 0.3084, 0.5834], ["Si", 0.6342, 0.9054, 0.8673], ["N", 0.6678, 0.776, 0.6534], ["O", 0.62, 0.034, 0.4602], ["N", 0.5067, 0.1351, 0.8378], ["O", 0.2267, 0.9746, 0.6221], ["Si", 0.1858, 0.6906, 0.6919], ["Si", 0.5625, 0.8891, 0.6501], ["Si", 0.3066, 0.6092, 0.6173], ["N", 0.1105, 0.1758, 0.746], ["O", 0.9391, 0.7452, 0.5203], ["N", 0.7644, 0.5664, 0.6148], ["O", 0.4103, 0.3811, 0.4663], ["N", 0.4977, 0.9823, 0.5252], ["Si", 0.4491, 0.6025, 0.903], ["Si", 0.3729, 0.9028, 0.5153], ["O", 0.0635, 0.8519, 0.9178], ["O", 0.9672, 0.607, 0.8337], ["O", 0.3091, 0.9464, 0.8166], ["O", 0.2985, 0.8592, 0.8879], ["O", 0.4665, 0.2434, 0.7663], ["O", 0.7934, 0.2304, 0.8099], ["N", 0.2486, 0.3354, 0.7395], ["O", 0.8774, 0.3822, 0.4552], ["N", 0.8486, 0.1632, 0.4824], ["Si", 0.1703, 0.2736, 0.7817], ["Si", 0.7547, 0.2035, 0.7612], ["O", 0.9741, 0.2287, 0.6443], ["N", 0.5868, 0.1595, 0.5953], ["Si", 0.6867, 0.5479, 0.5701], ["O", 0.3722, 0.7637, 0.7756], ["O", 0.2795, 0.1593, 0.4824], ["N", 0.4723, 0.9967, 0.7612], ["O", 0.4932, 0.7432, 0.9079], ["Si", 0.9025, 0.7015, 0.698], ["O", 0.6734, 0.9853, 0.6594], ["O", 0.3981, 0.5317, 0.5216], ["Si", 0.003, 0.9088, 0.7932], ["N", 0.1633, 0.071, 0.9468], ["N", 0.2461, 0.9686, 0.5329], ["Si", 0.7889, 0.7435, 0.9333], ["Si", 0.1441, 0.278, 0.5489], ["O", 0.9945, 0.4587, 0.647], ["Si", 0.2179, 0.5305, 0.9062], ["N", 0.0708, 0.336, 0.8101], ["Si", 0.7787, 0.8829, 0.6503], ["O", 0.3506, 0.1388, 0.8997], ["Si", 0.0438, 0.7084, 0.8125], ["N", 0.3365, 0.9256, 0.4629], ["O", 0.2281, 0.6681, 0.4871], ["Si", 0.1068, 0.3654, 0.8574], ["O", 0.8576, 0.1355, 0.5862], ["O", 0.1927, 0.6411, 0.6446], ["N", 0.7113, 0.8279, 0.5042], ["N", 0.5522, 0.2014, 0.929], ["O", 0.937, 0.0389, 0.9186], ["Si", 0.2219, 0.0308, 0.4845], ["N", 0.233, 0.5962, 0.5699], ["O", 0.1508, 0.4473, 0.9427], ["O", 0.4084, 0.7069, 0.614], ["Si", 0.0457, 0.8605, 0.7033], ["Si", 0.8895, 0.1661, 0.9335], ["N", 0.6876, 0.3127, 0.7371], ["N", 0.7072, 0.0232, 0.8463], ["O", 0.3662, 0.4911, 0.6351], ["O", 0.2348, 0.3591, 0.5215], ["Si", 0.309, 0.6444, 0.5258], ["N", 0.9755, 0.5563, 0.5728], ["N", 0.2991, 0.0917, 0.6974], ["N", 0.7147, 0.6217, 0.9473], ["O", 0.7031, 0.0311, 0.542], ["Si", 0.7819, 0.1476, 0.8487], ["O", 0.9375, 0.7799, 0.7864], ["Si", 0.0713, 0.9906, 0.9161], ["O", 0.7423, 0.2166, 0.6534], ["Si", 0.9199, 0.6053, 0.5258], ["N", 0.6053, 0.6396, 0.4643], ["Si", 0.3564, 0.4805, 0.8347], ["O", 0.9589, 0.0449, 0.8036], ["N", 0.9937, 0.4313, 0.8875], ["O", 0.4, 0.6042, 0.8546], ["N", 0.4576, 0.4131, 0.71], ["O", 0.7756, 0.524, 0.8748], ["N", 0.3299, 0.5812, 0.9337], ["N", 0.5438, 0.4954, 0.9024], ["N", 0.9224, 0.9749, 0.53], ["Si", 0.6806, 0.5101, 0.9134], ["Si", 0.8248, 0.01, 0.5678], ["Si", 0.0698, 0.333, 0.6394], ["O", 0.5174, 0.9661, 0.8991], ["Si", 0.513, 0.036, 0.5757], ["O", 0.9322, 0.4819, 0.9682], ["Si", 0.9911, 0.0952, 0.7555], ["O", 0.438, 0.3621, 0.8354], ["Si", 0.2849, 0.9596, 0.6686], ["Si", 0.6967, 0.2429, 0.9298], ["N", 0.0276, 0.9522, 0.7427], ["Si", 0.9733, 0.0911, 0.5012], ["Si", 0.6004, 0.2003, 0.6478], ["N", 0.4387, 0.9344, 0.6759], ["Si", 0.4871, 0.1182, 0.8907], ["O", 0.8489, 0.3579, 0.5969], ["O", 0.9173, 0.6776, 0.9086], ["Si", 0.3751, 0.392, 0.5152], ["O", 0.3829, 0.0892, 0.5855], ["O", 0.1467, 0.259, 0.8896], ["N", 0.8027, 0.6039, 0.6945], ["N", 0.7722, 0.5801, 0.527], ["Si", 0.01, 0.4027, 0.939], ["N", 0.0788, 0.0363, 0.4687], ["O", 0.5325, 0.1606, 0.6924], ["N", 0.5524, 0.8877, 0.8223], ["O", 0.675, 0.085, 0.7686], ["Si", 0.6608, 0.6797, 0.5106], ["Si", 0.635, 0.9635, 0.5051], ["N", 0.2785, 0.6044, 0.7196], ["Si", 0.6997, 0.6278, 0.659], ["O", 0.8213, 0.9112, 0.6032], ["Si", 0.1143, 0.5135, 0.5771], ["Si", 0.914, 0.5524, 0.8751], ["N", 0.2301, 0.455, 0.8618], ["N", 0.5925, 0.6632, 0.559], ["N", 0.8517, 0.8256, 0.9709]]}, "structure_after_r2scan": {"lattice_angstrom": [[11.355, 0.0, 0.0], [0.0, 11.355, 0.0], [0.0, 0.0, 32.667]], "sites_fractional": [["Ga", 0.9912, 0.963, 0.426], ["In", 0.2784, 0.2754, 0.436], ["Ga", 0.9806, 0.5067, 0.4392], ["In", 0.2681, 0.7599, 0.436], ["Ga", 0.4723, 0.993, 0.4314], ["In", 0.7308, 0.1807, 0.4339], ["Ga", 0.5241, 0.5158, 0.4409], ["In", 0.7333, 0.7588, 0.4316], ["P", 0.113, 0.3806, 0.3983], ["P", 0.3848, 0.135, 0.3891], ["P", 0.1232, 0.855, 0.3876], ["P", 0.3928, 0.6198, 0.394], ["P", 0.6184, 0.3586, 0.3989], ["P", 0.8898, 0.1109, 0.386], ["P", 0.5941, 0.8733, 0.3882], ["P", 0.8782, 0.6273, 0.3923], ["Ga", 0.9993, 0.251, 0.3484], ["In", 0.2489, 0.9994, 0.3473], ["Ga", 0.9962, 0.7426, 0.3464], ["In", 0.2485, 0.5004, 0.3499], ["Ga", 0.5049, 0.2541, 0.3473], ["In", 0.7425, 0.9928, 0.346], ["Ga", 0.4941, 0.743, 0.346], ["In", 0.7467, 0.4905, 0.3505], ["P", 0.1144, 0.125, 0.3041], ["P", 0.3856, 0.375, 0.3041], ["P", 0.1144, 0.625, 0.3041], ["P", 0.3856, 0.875, 0.3041], ["P", 0.6144, 0.125, 0.3041], ["P", 0.8856, 0.375, 0.3041], ["P", 0.6144, 0.625, 0.3041], ["P", 0.8856, 0.875, 0.3041], ["Ga", 0.0, 0.0, 0.2607], ["In", 0.25, 0.25, 0.2607], ["Ga", 0.0, 0.5, 0.2607], ["In", 0.25, 0.75, 0.2607], ["Ga", 0.5, 0.0, 0.2607], ["In", 0.75, 0.25, 0.2607], ["Ga", 0.5, 0.5, 0.2607], ["In", 0.75, 0.75, 0.2607], ["P", 0.1144, 0.375, 0.2172], ["P", 0.3856, 0.125, 0.2172], ["P", 0.1144, 0.875, 0.2172], ["P", 0.3856, 0.625, 0.2172], ["P", 0.6144, 0.375, 0.2172], ["P", 0.8856, 0.125, 0.2172], ["P", 0.6144, 0.875, 0.2172], ["P", 0.8856, 0.625, 0.2172], ["Ga", 0.0, 0.25, 0.1738], ["In", 0.25, 0.0, 0.1738], ["Ga", 0.0, 0.75, 0.1738], ["In", 0.25, 0.5, 0.1738], ["Ga", 0.5, 0.25, 0.1738], ["In", 0.75, 0.0, 0.1738], ["Ga", 0.5, 0.75, 0.1738], ["In", 0.75, 0.5, 0.1738], ["P", 0.1144, 0.125, 0.1303], ["P", 0.3856, 0.375, 0.1303], ["P", 0.1144, 0.625, 0.1303], ["P", 0.3856, 0.875, 0.1303], ["P", 0.6144, 0.125, 0.1303], ["P", 0.8856, 0.375, 0.1303], ["P", 0.6144, 0.625, 0.1303], ["P", 0.8856, 0.875, 0.1303], ["Ga", 0.0031, 0.0015, 0.09], ["In", 0.2484, 0.2566, 0.0843], ["Ga", 0.0, 0.4995, 0.0881], ["In", 0.2433, 0.7562, 0.0864], ["Ga", 0.4959, 0.0081, 0.0858], ["In", 0.7459, 0.2524, 0.0837], ["Ga", 0.5002, 0.4976, 0.0842], ["In", 0.7389, 0.7599, 0.0878], ["P", 0.1244, 0.3972, 0.0414], ["P", 0.3812, 0.1271, 0.0369], ["P", 0.1064, 0.8854, 0.0442], ["P", 0.3836, 0.6325, 0.042], ["P", 0.6131, 0.3767, 0.0347], ["P", 0.891, 0.1166, 0.0461], ["P", 0.6161, 0.8943, 0.0417], ["P", 0.8753, 0.6256, 0.0518], ["Ga", 0.0042, 0.2554, 0.0107], ["In", 0.2464, 0.99, 0.9943], ["Ga", 0.9657, 0.7612, 0.008], ["In", 0.222, 0.576, 0.9913], ["Ga", 0.5089, 0.2307, 0.9901], ["In", 0.7728, 0.9917, 0.9939], ["Ga", 0.4667, 0.7931, 0.0072], ["In", 0.7641, 0.5161, 0.9975], ["O", 0.5683, 0.5674, 0.662], ["N", 0.3432, 0.5211, 0.7856], ["N", 0.04, 0.7061, 0.7108], ["Si", 0.9167, 0.2934, 0.4895], ["Si", 0.5767, 0.0381, 0.8048], ["N", 0.3914, 0.7678, 0.5372], ["O", 0.1668, 0.1575, 0.5738], ["Si", 0.2489, 0.0433, 0.5804], ["O", 0.7099, 0.8297, 0.8984], ["O", 0.1754, 0.2862, 0.6671], ["Si", 0.3248, 0.4634, 0.7375], ["Si", 0.2048, 0.9223, 0.853], ["Si", 0.4035, 0.8614, 0.919], ["O", 0.8673, 0.158, 0.7389], ["Si", 0.8899, 0.4907, 0.6143], ["Si", 0.483, 0.4547, 0.6627], ["N", 0.3815, 0.8791, 0.9694], ["N", 0.8958, 0.8456, 0.6799], ["Si", 0.413, 0.8932, 0.795], ["N", 0.0255, 0.2428, 0.5196], ["O", 0.0008, 0.5388, 0.4949], ["Si", 0.8459, 0.2345, 0.6237], ["N", 0.1341, 0.0387, 0.8736], ["N", 0.09, 0.8479, 0.8296], ["Si", 0.8686, 0.8583, 0.5021], ["O", 0.7073, 0.3916, 0.9412], ["N", 0.9793, 0.2688, 0.9549], ["N", 0.5264, 0.8979, 0.6002], ["N", 0.1194, 0.3728, 0.5918], ["N", 0.7581, 0.1632, 0.967], ["N", 0.5341, 0.3347, 0.6377], ["N", 0.7933, 0.2251, 0.8939], ["O", 0.628, 0.4173, 0.5682], ["O", 0.1498, 0.656, 0.791], ["Si", 0.4386, 0.0501, 0.7142], ["Si", 0.545, 0.3252, 0.738], ["Si", 0.2823, 0.6522, 0.7723], ["Si", 0.2084, 0.2178, 0.7105], ["Si", 0.4105, 0.2432, 0.8156], ["N", 0.189, 0.848, 0.6879], ["N", 0.0837, 0.6929, 0.9762], ["Si", 0.0473, 0.7221, 0.9284], ["Si", 0.2002, 0.1447, 0.9033], ["N", 0.8728, 0.8777, 0.4516], ["Si", 0.4871, 0.7626, 0.579], ["O", 0.4422, 0.3122, 0.5507], ["O", 0.1211, 0.652, 0.8943], ["O", 0.2721, 0.2142, 0.8102], ["Si", 0.545, 0.3091, 0.5859], ["Si", 0.6246, 0.9103, 0.8688], ["N", 0.6635, 0.7771, 0.6556], ["O", 0.6173, 0.035, 0.4623], ["N", 0.4977, 0.1409, 0.8399], ["O", 0.2217, 0.9772, 0.6236], ["Si", 0.1807, 0.6912, 0.6922], ["Si", 0.5576, 0.8892, 0.6522], ["Si", 0.3038, 0.6087, 0.6185], ["N", 0.1049, 0.181, 0.7466], ["O", 0.9371, 0.7461, 0.5211], ["N", 0.7631, 0.5687, 0.6176], ["O", 0.4103, 0.3809, 0.4684], ["N", 0.4959, 0.982, 0.5273], ["Si", 0.4392, 0.61, 0.9041], ["Si", 0.3709, 0.9036, 0.517], ["O", 0.0492, 0.8596, 0.9191], ["O", 0.9551, 0.6166, 0.8352], ["O", 0.3018, 0.9528, 0.8187], ["O", 0.2883, 0.8656, 0.8901], ["O", 0.4648, 0.254, 0.7695], ["O", 0.7877, 0.234, 0.8113], ["N", 0.2456, 0.3383, 0.7407], ["O", 0.8772, 0.3862, 0.4566], ["N", 0.8479, 0.1669, 0.4838], ["Si", 0.164, 0.2783, 0.7825], ["Si", 0.7498, 0.2062, 0.7627], ["O", 0.9724, 0.2299, 0.6463], ["N", 0.5827, 0.1601, 0.5977], ["Si", 0.6843, 0.5499, 0.5729], ["O", 0.3613, 0.7699, 0.777], ["O", 0.2775, 0.1601, 0.484], ["N", 0.4654, 0.0024, 0.763], ["O", 0.4859, 0.75, 0.9089], ["Si", 0.8972, 0.7015, 0.6996], ["O", 0.6685, 0.9858, 0.6613], ["O", 0.399, 0.5324, 0.5236], ["Si", 0.0013, 0.9121, 0.7923], ["N", 0.1521, 0.0784, 0.9489], ["N", 0.2445, 0.9699, 0.5344], ["Si", 0.7796, 0.7491, 0.9352], ["Si", 0.1428, 0.2799, 0.5507], ["O", 0.9923, 0.4602, 0.6492], ["Si", 0.208, 0.5404, 0.9066], ["N", 0.0644, 0.3392, 0.8112], ["Si", 0.7733, 0.8839, 0.6517], ["O", 0.3416, 0.1422, 0.9028], ["Si", 0.0368, 0.7128, 0.8132], ["N", 0.335, 0.9266, 0.4646], ["O", 0.228, 0.6658, 0.488], ["Si", 0.099, 0.3717, 0.8583], ["O", 0.8551, 0.1367, 0.5887], ["O", 0.1876, 0.6372, 0.6456], ["N", 0.7098, 0.8298, 0.5069], ["N", 0.5438, 0.2049, 0.9313], ["O", 0.9264, 0.0465, 0.9219], ["Si", 0.2199, 0.0317, 0.486], ["N", 0.2322, 0.5968, 0.5712], ["O", 0.1419, 0.4563, 0.9433], ["O", 0.4037, 0.7087, 0.6159], ["Si", 0.041, 0.8612, 0.703], ["Si", 0.8792, 0.1754, 0.9351], ["N", 0.6854, 0.3191, 0.7395], ["N", 0.6975, 0.029, 0.8487], ["O", 0.3641, 0.4915, 0.6367], ["O", 0.2344, 0.3608, 0.5234], ["Si", 0.3082, 0.6441, 0.5271], ["N", 0.9729, 0.5604, 0.5754], ["N", 0.2941, 0.0922, 0.6987], ["N", 0.7043, 0.6288, 0.9499], ["O", 0.7011, 0.0356, 0.5433], ["Si", 0.7704, 0.154, 0.8505], ["O", 0.935, 0.7841, 0.7853], ["Si", 0.0604, 0.9981, 0.9177], ["O", 0.7402, 0.217, 0.6558], ["Si", 0.9178, 0.6067, 0.5282], ["N", 0.6062, 0.641, 0.4665], ["Si", 0.3484, 0.4865, 0.8363], ["O", 0.9575, 0.0467, 0.8033], ["N", 0.9839, 0.4382, 0.8882], ["O", 0.3914, 0.6111, 0.8558], ["N", 0.455, 0.4207, 0.7125], ["O", 0.7641, 0.5327, 0.8771], ["N", 0.3187, 0.5933, 0.9345], ["N", 0.5314, 0.5014, 0.9062], ["N", 0.9201, 0.9769, 0.5321], ["Si", 0.6685, 0.518, 0.9154], ["Si", 0.8218, 0.0124, 0.5695], ["Si", 0.0674, 0.3349, 0.6408], ["O", 0.5081, 0.972, 0.901], ["Si", 0.51, 0.0362, 0.5777], ["O", 0.9265, 0.4892, 0.9702], ["Si", 0.9866, 0.098, 0.7554], ["O", 0.4285, 0.3675, 0.8386], ["Si", 0.2804, 0.9601, 0.6698], ["Si", 0.6864, 0.2512, 0.9319], ["N", 0.0257, 0.9558, 0.7418], ["Si", 0.971, 0.0925, 0.5029], ["Si", 0.5978, 0.1995, 0.6502], ["N", 0.4331, 0.9327, 0.678], ["Si", 0.4779, 0.1236, 0.8924], ["O", 0.8466, 0.3598, 0.5992], ["O", 0.9072, 0.6826, 0.9105], ["Si", 0.3749, 0.393, 0.5171], ["O", 0.3802, 0.089, 0.5873], ["O", 0.1398, 0.2661, 0.891], ["N", 0.7944, 0.6064, 0.6985], ["N", 0.7702, 0.5826, 0.5301], ["Si", 0.0017, 0.411, 0.9396], ["N", 0.0766, 0.037, 0.4706], ["O", 0.529, 0.1547, 0.6929], ["N", 0.543, 0.8929, 0.8241], ["O", 0.6681, 0.0894, 0.7706], ["Si", 0.6596, 0.6812, 0.5132], ["Si", 0.633, 0.9652, 0.507], ["N", 0.2726, 0.6077, 0.7211], ["Si", 0.6964, 0.6296, 0.6613], ["O", 0.8155, 0.9131, 0.6047], ["Si", 0.1117, 0.5165, 0.5786], ["Si", 0.9028, 0.5585, 0.8761], ["N", 0.2207, 0.4633, 0.8629], ["N", 0.5903, 0.6651, 0.5616], ["N", 0.8422, 0.8301, 0.9731]]}, "definitions": "The barrier for holes is the channel's valence edge less the insulator's, and that for electrons is the insulator's conduction edge less the channel's. By our own rule, the glass's valence edge passes over one filled level for every 20 anions, which in oxides usually puts it 0.2 to 0.7 eV under the highest, and with nitrogen can put it further. Its conduction edge passes over up to as many empty levels that are spread over fewer than ten atoms.", "run_times": ["r²SCAN and HSE06 on the channel's crystal in our DFT code (8 atoms): 85 s on 16 vCPUs (Intel Xeon).", "melt, quench and vibrations of the glass with PET-MAD, 6 runs (125 atoms): 1,807 to 3,124 s each on 4 vCPUs (AMD EPYC).", "r²SCAN relaxation of the glass in our DFT code, 5 runs (125 atoms): 89 to 434 s each on 16 vCPUs (AMD EPYC).", "levels of the glass in our DFT code, once with HSE06 and twice with dielectric-dependent PBE0, 5 runs (125 atoms): 281 to 481 s each on 16 vCPUs (AMD EPYC, Intel Xeon).", "r²SCAN relaxation of the glass in our DFT code, with no result: 279 s on 16 vCPUs (AMD EPYC).", "melt and quench of the insulator on the channel with PET-MAD, 10 runs (259 atoms): 778 to 1,997 s each on 16 vCPUs (AMD EPYC, Intel Xeon).", "r²SCAN relaxation of the stack in our DFT code, 10 runs (259 atoms): 233 to 857 s each on 16 vCPUs (AMD EPYC, Intel Xeon)."]}